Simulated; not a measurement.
{"formula": "Cs5SbO", "space_group": "Immm", "property": "Mössbauer parameters", "of": {"nucleus": "121Sb"}, "method": {"name": "r²SCAN+rVV10", "program": "dft", "known_error": "In our tests its isomer shifts missed 16 measured ones by 0.5 mm/s on average, and its quadrupole couplings missed 83 measured ones of various elements, three of them Sb's, by 10% in the median."}, "notes": ["The parameters are for atoms at rest. Velocities are for the γ ray of 37.13 keV. The coupling is eQVzz, for the ground level's tabulated quadrupole moment Q of −543 mb (Stone, IAEA, INDC(NDS)-0833, 2021).", "The isomer shift is against InSb, from the density at the nucleus by a straight line that is fitted to the measured shifts of 16 sites. In our tests that line put InSb itself at +0.47 mm/s, and not at zero. How well it ranks similar crystals hasn't been tested.", "Spin–orbit coupling is left out, which can move the gradients at and beside Sb. In our tests it moved some heavy elements' by next to nothing, and Bi's in Bi₂Se₃ by over half.", "The remaining notes are on the crystal's structure and ground state.", "Without spin–orbit coupling, a narrow gap in r²SCAN+rVV10 of a compound of Sb, Te, Hg or Tl can be too wide as well as too narrow."], "caution": "The crystal's structure or ground state is in some doubt; see the notes after the results.", "structure": {"cell": {"a": 6.262, "b": 8.028, "c": 11.598}, "sites": [["Cs", "2a", 0, 0, 0], ["Cs", "8l", 0, 0.2478, 0.3445], ["Sb", "2d", 0.5, 0, 0.5], ["O", "2b", 0, 0.5, 0.5]], "relaxed_in": "r²SCAN+rVV10", "starting_structure": "a calculated one from the Alexandria database"}, "values": {"sites": {"Sb": {"isomer_shift_mm_per_s": 0.68, "quadrupole_coupling_mm_per_s": -4.05, "Vzz_1e21_V_per_m2": 9.24, "asymmetry": 0.4, "Vzz_axis": "along c"}}}, "ground_state": {"method": "r²SCAN+rVV10", "program": "dft", "energy_above_hull_meV_per_atom": 14, "magnetic_order": "none"}, "notes_on_the_results": {"notes": ["By Löwdin's projections, Sb's valence shell holds 1.65 s and 3.91 p electrons, of which the p orbital along the axis of Vzz holds 1.28 electrons, and the two across it 1.31 each on average. These counts move charge from anions to cations, so they compare only between sites with like neighbours, and to about 0.03 electron. In our tests an imbalance of under 0.2 electron followed the gradient poorly. In a few test crystals an s electron was worth about −19 mm/s of shift, and a p electron +1.", "The remaining notes are on the crystal's structure and ground state.", "The crystal's strongest bonds, judged by their lengths, formed layers before its relaxation, and now form a three-dimensional network."]}, "run_times": {"this_property": ["r²SCAN+rVV10 single point with electric field gradients (7 atoms, 144 k-points): 29 s on 4 vCPUs (Intel Xeon).", "r²SCAN+rVV10 single point (7 atoms, 144 k-points): 40 s on 4 vCPUs (Intel Xeon).", "Together these used 4.6 vCPU-minutes."]}}